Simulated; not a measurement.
{"what": "The passage of one Rh atom through monolayer h-BN with a six-atom hole (one ring) whose 6 rim atoms each carry one H.", "series": ["Metals through monolayer h-BN with a six-atom hole (one ring) whose 6 rim atoms each carry one H (the metal changes)", "Rh through openings in monolayer h-BN (the opening changes)", "Rh through sheets with a six-atom hole (one ring) whose 6 rim atoms each carry one H (the sheet changes)"], "method": "Plane-wave PAW DFT in our DFT code, with a smooth cutoff about 510 eV, Gaussian smearing of 0.01 eV, a dipole correction and a search for lower electronic states at each minimum and top. Structures, and every value that names no other method, are from r²SCAN+rVV10 on Γ alone, at its own lattice constant. The values of HSE06+rVV10, rev-vdW-DF2, RPBE are single points at those structures, and not their own minima or saddles. HSE06's rVV10 has our DFT code's own fitted damping. RPBE has no dispersion. The periodic cell is neutral, with one guest, and the sheet free-standing, with no substrate, metal film or field. Energies are static, with no zero-point or thermal terms, and with collinear spin and no spin–orbit coupling.", "search": "The learned potential PET-MAD-S 1.6 proposed the structures: it dropped the atom on up to ten spots of each face (or of one, where they're alike) and put it at 16 random places in the sheet, all within 3.5 Å of the defect's middle, and relaxed 2 ways through, of which 1 had its minima relaxed in DFT. The minima and tops given here were then relaxed in r²SCAN+rVV10, with every atom free and the cell fixed, the tops by a climbing elastic band. The atom was also dropped into the widest channel in r²SCAN+rVV10 itself. The path is the lowest over all those hops, which may be joined through copies by symmetry. Hops that looked far lower than the highest weren't climbed. No path was tried on which the atom stays behind in place of one of the sheet's, so a lower route may exist.", "lab_check": "The barriers are unchecked, as we found no measured one for a metal's passage through a known opening. Against related measurements, mostly on supported sheets or bulk crystals, r²SCAN+rVV10 missed two of our marks. Taking a top under the free atom's energy plus 0.3 eV as passable, it gave 4 of 5 reported outcomes (3 of them inferred with DFT's help), but not the only one that was blocked, Au at bilayer silica. For K on graphene it gave a binding 46% (0.46 eV) stronger, and a height just over 7% lower, than those on graphite, against marks of 25% and 7%. It met our marks on 6 bond lengths in graphene's holes (1.2% off on average; 4 are EXAFS fits of N-doped carbon powders) and on adatoms' sites and magnetism (5 of 6 right, but not Co's site).", "known_errors": "The search can miss a lower path or minimum. A second one, with other random starts and twice the effort, moved 5 of 58 random cases' barriers by over 0.1 eV: one down by 0.4 eV (53%), and four up by 8 to 14%. Another learned potential led DFT to a barrier over 0.1 eV lower in 2 of 27 (by 4 to 5%), and to such a deeper minimum in 1 of 28 (by 7% of its binding). Cells about twice as large moved 10 barriers by 0.05 eV on average (1.5% of their mean, but 45% of the smallest), and their binding energies by up to 7%, though the cases that depend most on the k-mesh weren't among them. In 4 cases VASP, on the same structures, differed by up to 0.02 eV in the barrier (at most 8%) and up to 0.13 eV in the binding energy (29% of that one).", "definitions": "A minimum counts if the guest has pulled none of the sheet's atoms from its place and lies within 4.3 Å of the defect's axis, or else only where no other was found. A landing is the lowest such one that an atom dropped from that side relaxed into, which can lie within the sheet, or at which the proposed paths stopped at over 0.5 Å from the middle on that side, if the way from there has the same top. A barrier is the path's top over that landing, so it leaves out the energy to get away again afterwards. The binding energy is the free atom's and the empty sheet's, less that of the deepest minimum that counts, which needn't lie on the path. A height is over the sheet's middle plane, as that lies about the atom. The solid metal is fcc Rh.", "empty_sheet": {"cell": "B33N33H6", "unstrained_lattice_constant_A": 2.499, "faces_are_alike": true, "widest_straight_channel_radius_to_the_nuclei_A": 1.73, "buckling_A": 0.03, "cell_moment_muB": {"r²SCAN+rVV10": 0.0, "HSE06+rVV10": 0.0, "rev-vdW-DF2": 0.0, "RPBE": 0.0}, "highest_filled_and_lowest_empty_level_from_the_upper_vacuum_eV": {"r²SCAN+rVV10": [-6.09, -1.19], "HSE06+rVV10": [-6.64, -1.07]}, "about": "This is the lowest form that was found from starts near the plain cut. One whose atoms have hopped to other sites could be lower.", "largest_move_as_the_opening_relaxed_A": 0.18}, "free_atom_moment_muB": {"r²SCAN+rVV10": 3.0, "HSE06+rVV10": 3.0, "rev-vdW-DF2": 3.0, "RPBE": 3.0}, "outcome": "A trap lies on the path, out of which the atom has to climb about 0.9 eV in r²SCAN+rVV10, more than the barrier from above. In r²SCAN+rVV10 the opening holds the atom 1.0 eV more tightly than the perfect sheet does, so getting away costs more than passing.", "energies": {"barrier_from_above_eV": {"r²SCAN+rVV10": 0.31, "HSE06+rVV10": 0.28, "rev-vdW-DF2": 0.27, "RPBE": 0.26}, "binding_energy_eV": {"r²SCAN+rVV10": 2.04, "HSE06+rVV10": 1.7, "rev-vdW-DF2": 2.29, "RPBE": 1.51}, "top_over_the_free_atom_eV": {"r²SCAN+rVV10": -1.1, "HSE06+rVV10": -1.02, "rev-vdW-DF2": -1.47, "RPBE": -0.79}, "top_over_the_deepest_minimum_eV": {"r²SCAN+rVV10": 0.94, "HSE06+rVV10": 0.69, "rev-vdW-DF2": 0.82, "RPBE": 0.72}, "deepest_minimum_over_the_solid_metal_eV": {"r²SCAN+rVV10": 3.75}, "top_over_the_solid_metal_eV": {"r²SCAN+rVV10": 4.69}, "deepest_minimum_over_an_adatom_on_the_perfect_sheet_eV": {"r²SCAN+rVV10": -1.04, "HSE06+rVV10": -0.75, "rev-vdW-DF2": -0.96, "RPBE": -0.92}, "top_over_an_adatom_on_the_perfect_sheet_eV": {"r²SCAN+rVV10": -0.1, "HSE06+rVV10": -0.06, "rev-vdW-DF2": -0.14, "RPBE": -0.2}}, "agreement": {"barrier_from_above": "The 4 functionals span 0.05 eV (16% of r²SCAN+rVV10's value), and agree on the sign.", "binding_energy": "The 4 functionals span 0.78 eV (38% of r²SCAN+rVV10's value), and agree on the sign.", "top_over_the_free_atom": "The 4 functionals span 0.68 eV (62% of r²SCAN+rVV10's value), and agree on the sign."}, "landing_from_above": {"height_A": 1.68, "nearest_neighbours_A": {"N": [2.18], "B": [2.2, 2.21]}, "guest_hirshfeld_moment_muB": 0.93, "guest_bader_charge_e": 0.12, "largest_move_of_a_sheet_atom_A": 0.97, "cell_moment_muB": {"r²SCAN+rVV10": 1.0, "HSE06+rVV10": 1.0, "rev-vdW-DF2": 1.0, "RPBE": 1.0}, "highest_filled_and_lowest_empty_level_from_the_upper_vacuum_eV": {"r²SCAN+rVV10": [-4.25, -2.7], "HSE06+rVV10": [-5.0, -2.39]}}, "deepest_minimum": {"height_A": 0.74, "nearest_neighbours_A": {"H": [1.59], "B": [2.06]}, "guest_hirshfeld_moment_muB": 0.83, "guest_bader_charge_e": -0.04, "largest_move_of_a_sheet_atom_A": 1.58, "cell_moment_muB": {"r²SCAN+rVV10": 1.0, "HSE06+rVV10": 1.0, "rev-vdW-DF2": 1.0, "RPBE": 1.0}, "highest_filled_and_lowest_empty_level_from_the_upper_vacuum_eV": {"r²SCAN+rVV10": [-4.7, -2.91], "HSE06+rVV10": [-5.26, -2.3]}}, "top_of_the_path": {"height_A": 1.61, "nearest_neighbours_A": {"H": [2.14], "B": [2.21, 2.27], "N": [2.28]}, "guest_hirshfeld_moment_muB": 0.9, "guest_bader_charge_e": 0.12, "largest_move_of_a_sheet_atom_A": 0.97, "cell_moment_muB": {"r²SCAN+rVV10": 1.0, "HSE06+rVV10": 1.0, "rev-vdW-DF2": 1.0, "RPBE": 1.0}, "highest_filled_and_lowest_empty_level_from_the_upper_vacuum_eV": {"r²SCAN+rVV10": [-3.66, -2.79], "HSE06+rVV10": [-4.51, -2.35]}, "energy_of_bending_the_sheet_alone_eV": 0.33}, "path": {"about": "From above to below, in r²SCAN+rVV10. Energies count from the landing from above, and the images' include the smearing's entropy.", "steps": [{"minimum_eV": 0.0, "height_A": 1.68, "nearest_neighbours_A": {"N": [2.18], "B": [2.2, 2.21]}}, {"hop": "climbed", "top_eV": 0.31, "images_height_A": [1.68, 1.69, 1.68, 1.61, 1.47, 1.14, 0.76, 0.48, 0.35], "images_eV": [0.0, 0.01, 0.04, 0.31, -0.06, -0.29, -0.47, -0.55, -0.56], "images_cell_moment_muB": [1.0, 1.0, 1.0, 1.0, 1.0, 1.0, 1.0, 1.0, 1.0]}, {"minimum_eV": -0.56, "height_A": 0.35, "nearest_neighbours_A": {"H": [1.56], "B": [2.0]}}, {"hop": "climbed", "top_eV": -0.4, "images_height_A": [0.35, 0.2, 0.39, 0.53, 0.74], "images_eV": [-0.56, -0.53, -0.4, -0.59, -0.62], "images_cell_moment_muB": [1.0, 1.0, 1.0, 1.0, 1.0]}, {"minimum_eV": -0.62, "height_A": 0.74, "nearest_neighbours_A": {"H": [1.59], "B": [2.06]}}, {"hop": "climbed", "top_eV": -0.44, "images_height_A": [0.74, 0.31, -0.33, -0.36, -0.35], "images_eV": [-0.62, -0.44, -0.56, -0.5, -0.56], "images_cell_moment_muB": [1.0, 1.0, 1.0, 1.0, 1.0], "its_dips_relaxed": [{"minimum_eV": -0.56, "height_A": -0.35, "nearest_neighbours_A": {"H": [1.55], "B": [2.0]}}]}, {"minimum_eV": -0.56, "height_A": -0.35, "nearest_neighbours_A": {"H": [1.56], "B": [2.0]}}, {"hop": "climbed", "top_eV": 0.31, "images_height_A": [-0.35, -0.4, -0.62, -1.18, -1.48, -1.63, -1.69, -1.68], "images_eV": [-0.56, -0.56, -0.51, -0.27, -0.04, 0.31, 0.01, 0.0], "images_cell_moment_muB": [1.0, 1.0, 1.0, 1.0, 1.0, 1.0, 1.0, 1.0]}, {"minimum_eV": 0.0, "height_A": -1.68, "nearest_neighbours_A": {"N": [2.18], "B": [2.2, 2.21]}}], "crosses_this_far_from_the_axis_A": 1.0}, "structures": {"about": "Cartesian positions in Å, from r²SCAN+rVV10, of the guest and of 24 of the sheet's atoms about its way.", "cell": [[14.996, 0.0, 0.0], [-7.498, 12.987, 0.0], [0.0, 0.0, 14.0]], "empty": ["B -1.25 3.62 0.00", "N 0.00 2.95 0.00", "N -1.25 5.06 0.00", "N 2.56 -1.48 0.01", "B 2.53 1.46 0.01", "N 3.75 0.73 0.01", "B 1.25 3.62 0.00", "N 2.51 2.89 0.01", "N 1.25 5.06 0.00", "B -5.01 1.45 0.00", "N -3.75 0.73 -0.01", "B -2.51 -2.89 -0.01", "B -3.76 -0.72 -0.01", "N -2.56 -1.48 -0.02", "B -2.53 1.46 -0.01", "B -3.76 3.61 0.00", "N -2.51 2.89 0.00", "B 0.00 -2.92 0.00", "H 0.00 -1.73 -0.01", "H -1.69 -0.97 -0.02", "H -1.50 0.86 -0.01", "H 0.00 1.95 0.01", "H 1.50 0.86 0.01", "H 1.69 -0.97 0.02"], "landing_from_above": ["Rh -1.53 2.24 1.44", "B -1.26 3.64 -0.26", "N 0.00 2.93 -0.28", "N -1.25 5.08 -0.15", "N 2.56 -1.48 0.18", "B 2.53 1.46 0.03", "N 3.75 0.73 0.09", "B 1.26 3.61 -0.09", "N 2.51 2.88 -0.02", "N 1.25 5.05 -0.01", "B -4.99 1.44 -0.08", "N -3.75 0.72 -0.15", "B -2.50 -2.89 0.08", "B -3.76 -0.72 -0.04", "N -2.55 -1.47 0.02", "B -2.49 1.42 -0.37", "B -3.77 3.62 -0.18", "N -2.52 2.90 -0.38", "B 0.00 -2.92 0.17", "H 0.00 -1.73 0.22", "H -1.69 -0.96 -0.01", "H -1.61 0.85 -0.97", "H 0.02 1.97 -0.59", "H 1.49 0.87 0.02", "H 1.69 -0.97 0.19"], "deepest_minimum": ["Rh 0.49 0.96 0.61", "B -1.25 3.62 -0.29", "N 0.02 2.97 -0.52", "N -1.25 5.05 -0.12", "N 2.54 -1.48 0.05", "B 2.44 1.46 0.16", "N 3.70 0.73 0.05", "B 1.28 3.64 -0.26", "N 2.50 2.90 -0.15", "N 1.25 5.07 -0.12", "B -5.01 1.44 -0.06", "N -3.74 0.72 -0.03", "B -2.51 -2.91 0.13", "B -3.75 -0.74 0.05", "N -2.55 -1.49 0.12", "B -2.52 1.46 -0.11", "B -3.76 3.60 -0.14", "N -2.49 2.88 -0.23", "B 0.00 -2.94 0.20", "H 0.00 -1.74 0.31", "H -1.67 -1.00 0.14", "H -1.45 0.85 -0.08", "H 0.07 2.15 -1.12", "H 1.78 1.07 1.55", "H 1.68 -0.94 0.01"], "top_of_the_path": ["Rh -0.96 2.07 1.35", "B -1.27 3.62 -0.28", "N 0.01 2.96 -0.52", "N -1.26 5.06 -0.12", "N 2.55 -1.47 0.04", "B 2.54 1.46 -0.26", "N 3.75 0.73 -0.11", "B 1.27 3.62 -0.28", "N 2.52 2.89 -0.25", "N 1.25 5.05 -0.07", "B -5.00 1.44 0.01", "N -3.75 0.73 0.06", "B -2.51 -2.89 0.26", "B -3.76 -0.72 0.17", "N -2.56 -1.47 0.29", "B -2.51 1.46 -0.11", "B -3.77 3.62 -0.17", "N -2.53 2.89 -0.35", "B 0.00 -2.93 0.25", "H 0.00 -1.73 0.34", "H -1.69 -0.97 0.30", "H -1.47 0.83 -0.32", "H 0.04 2.05 -0.95", "H 1.50 0.87 -0.38", "H 1.68 -0.97 0.03"]}, "run_times": ["relaxation with r²SCAN+rVV10 in our DFT code (2 atoms): 4 s on 8 vCPUs (AMD EPYC).", "starting structures, relaxed by the learned potential PET-MAD-S 1.6 (72 atoms): 82 s on 4 vCPUs (AMD EPYC).", "r²SCAN+rVV10 relaxations in our DFT code, with searches for lower electronic states, 11 runs (72 to 73 atoms): 33 to 201 s each on 16 vCPUs (AMD EPYC).", "a search for resting places and paths, by the learned potential PET-MAD-S 1.6 (73 atoms): 1,367 s on 8 vCPUs (AMD EPYC).", "r²SCAN+rVV10 climbing elastic band in our DFT code, with a search for lower electronic states at its top, 5 runs (73 atoms): 435 to 2,866 s each on 16 vCPUs (AMD EPYC, Intel Xeon).", "single points in our DFT code, with searches for lower electronic states, by r²SCAN+rVV10, rev-vdW-DF2, RPBE, 5 runs (1 to 73 atoms): 53 to 177 s each on 16 vCPUs (AMD EPYC, Intel Xeon).", "HSE06+rVV10 single point in our DFT code, started from r²SCAN+rVV10's, with searches for lower electronic states, 5 runs (1 to 73 atoms): 14 to 27 s each on one H200.", "single points in our DFT code, with searches for lower electronic states, by r²SCAN+rVV10 (72 atoms): 30 s on 16 vCPUs (Intel Xeon).", "r²SCAN+rVV10 relaxation of the solid metal in our DFT code (1 atoms): 10 s on 8 vCPUs (AMD EPYC)."]}